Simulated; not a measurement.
{"material": "amorphous Ge₀.₈Ti₀.₂O₂ on Si", "family": "amorphous insulators on silicon, germanium and other cubic channels", "design": {"channel": "Si", "host": "Ge", "guest": "Ti", "share": 0.2, "nitrogen": 0}, "what": "one periodic stack of amorphous Ge₀.₈Ti₀.₂O₂ and Si(001), with two interfaces", "formula": "Ti8Ge32O96Si88", "method": "A stack is periodic, with two abrupt interfaces on Si(001), and has no native oxide, interlayer, hydrogen or fixed charge. The insulator has just enough extra anions to take the electrons of the faces' cut bonds. The insulator was melted and quenched between the faces by the learned potential PET-MAD, with every mass set to 25 u, under restraints that keep the channel whole, its back bonds free of anions, the anions apart and the film unpolarised. Then r²SCAN relaxed it for up to about eight steps at one k-point, with the channel's inner planes held, and lined up the two sides by the potentials at their atoms. The insulator's edges are medians over 6 cells of the glass alone, which PET-MAD quenched and r²SCAN relaxed. They are from PBE0 with 1/ε∞ of exact exchange, in one snapshot of PET-MAD's zero-point and 300 K vibrations. The channel's edges are HSE06's at r²SCAN's lattice, with the valence edge raised as spin–orbit coupling raises r²SCAN's. The code is our DFT code, but for the channel's lattice and spin–orbit shift and the glass's ε∞, which are VASP's.", "check_against_measurements": {"summary": "This method failed its check, against internal photoemission from one group on 12 channels and photoemission from seven groups on silicon. Between channels, a change in the insulator's conduction edge over the channel's valence edge was 0.68 eV off (root mean square), where 0.5 was allowed and predicting no change gives 0.70. A change of insulator was 0.69 eV off for electrons, against 0.64, and 0.87 for holes, against 0.92. Without silica, both were about twice as far off as predicting no change. Against internal photoemission, the conduction edges of insulators other than silica lay 0.5 eV too low on silicon, on average, and 0.5 eV too high on germanium. Barriers for holes were 0.7 eV too high on average, and Al₂O₃'s and HfO₂'s on silicon 0.9 to 2.3 eV too high. Nine of the alloy channels weren't compared, SiGe among them. The channel's gap, which the barrier for electrons subtracts, is unchecked, as are the density, the permittivity and the bonds.", "properties": {}}, "caveats": ["The potential feels no long-range field, and it sets where the ions near the interface end up, and so the interface's dipole. Melting eight pairs again in r²SCAN moved their mean barriers by up to 0.7 eV, and the standard errors leave that out.", "A stack has a gap if r²SCAN gives it over 0.3 eV at its one k-point. The others are averaged in, and the mean is unsound if they are the majority.", "By our own rule, a cell is partly crystallised if its cations' strongest Bragg peak is over half a perfect crystal's. Glassy ones have 0.15 to 0.4 of it, and some lie between.", "The hybrid's gaps of these glasses can miss those of real films by about 2 eV either way. Silica's is 9.9 eV against a measured 8.9 (Afanas'ev and Stesmans, 2000)."], "this_stack": {"electron_barrier_ev": 2.238, "hole_barrier_ev": 3.366, "r2scan_gap_at_one_k_point_ev": 0.188}, "mean_of_all_stacks": {"electron_barrier_ev": 1.458, "hole_barrier_ev": 4.144, "percent_with_a_gap": 60.0}, "partly_crystallised": false, "strongest_bragg_peak_of_the_cations": 0.194, "mean_atom_of_the_channel_faces": {"bonds_to_insulator_anions": 2.062, "bonds_to_insulator_cations": 0.0, "bonds_along_the_face": 0.0, "share_with_under_four_bonds": 0.0}, "largest_force_left_ev_angstrom": 0.153, "quench_ps": 14.7, "structure_from_learned_potential": {"lattice_angstrom": [[10.88, 0.0, 0.0], [0.0, 10.88, 0.0], [0.0, 0.0, 32.285]], "sites_fractional": [["Si", 0.9748, 0.9903, 0.42], ["Si", 0.267, 0.2775, 0.4209], ["Si", 0.0157, 0.5471, 0.437], ["Si", 0.2416, 0.7149, 0.4214], ["Si", 0.5254, 0.0203, 0.4211], ["Si", 0.7241, 0.2309, 0.417], ["Si", 0.482, 0.476, 0.4218], ["Si", 0.7819, 0.7702, 0.4269], ["Si", 0.1238, 0.3795, 0.378], ["Si", 0.3733, 0.1251, 0.3807], ["Si", 0.126, 0.8707, 0.3838], ["Si", 0.3816, 0.6203, 0.3777], ["Si", 0.6199, 0.3741, 0.3768], ["Si", 0.8712, 0.1259, 0.3764], ["Si", 0.6317, 0.8703, 0.3819], ["Si", 0.8811, 0.621, 0.3813], ["Si", 0.0011, 0.2522, 0.3372], ["Si", 0.2483, 0.9971, 0.3393], ["Si", 0.0014, 0.7502, 0.3383], ["Si", 0.2504, 0.4999, 0.3363], ["Si", 0.4955, 0.2476, 0.3362], ["Si", 0.7474, 0.9967, 0.3365], ["Si", 0.5041, 0.7516, 0.3381], ["Si", 0.7516, 0.501, 0.338], ["Si", 0.125, 0.125, 0.2949], ["Si", 0.375, 0.375, 0.2949], ["Si", 0.125, 0.625, 0.2949], ["Si", 0.375, 0.875, 0.2949], ["Si", 0.625, 0.125, 0.2949], ["Si", 0.875, 0.375, 0.2949], ["Si", 0.625, 0.625, 0.2949], ["Si", 0.875, 0.875, 0.2949], ["Si", 0.0, 0.0, 0.2527], ["Si", 0.25, 0.25, 0.2527], ["Si", 0.0, 0.5, 0.2527], ["Si", 0.25, 0.75, 0.2527], ["Si", 0.5, 0.0, 0.2527], ["Si", 0.75, 0.25, 0.2527], ["Si", 0.5, 0.5, 0.2527], ["Si", 0.75, 0.75, 0.2527], ["Si", 0.125, 0.375, 0.2106], ["Si", 0.375, 0.125, 0.2106], ["Si", 0.125, 0.875, 0.2106], ["Si", 0.375, 0.625, 0.2106], ["Si", 0.625, 0.375, 0.2106], ["Si", 0.875, 0.125, 0.2106], ["Si", 0.625, 0.875, 0.2106], ["Si", 0.875, 0.625, 0.2106], ["Si", 0.0, 0.25, 0.1685], ["Si", 0.25, 0.0, 0.1685], ["Si", 0.0, 0.75, 0.1685], ["Si", 0.25, 0.5, 0.1685], ["Si", 0.5, 0.25, 0.1685], ["Si", 0.75, 0.0, 0.1685], ["Si", 0.5, 0.75, 0.1685], ["Si", 0.75, 0.5, 0.1685], ["Si", 0.125, 0.125, 0.1264], ["Si", 0.375, 0.375, 0.1264], ["Si", 0.125, 0.625, 0.1264], ["Si", 0.375, 0.875, 0.1264], ["Si", 0.625, 0.125, 0.1264], ["Si", 0.875, 0.375, 0.1264], ["Si", 0.625, 0.625, 0.1264], ["Si", 0.875, 0.875, 0.1264], ["Si", 0.9935, 0.0036, 0.0843], ["Si", 0.2502, 0.2532, 0.0818], ["Si", 0.9994, 0.4993, 0.0833], ["Si", 0.2511, 0.753, 0.0853], ["Si", 0.4953, 0.003, 0.0835], ["Si", 0.7523, 0.2515, 0.0831], ["Si", 0.5005, 0.4976, 0.0848], ["Si", 0.7501, 0.755, 0.0839], ["Si", 0.1231, 0.3785, 0.0388], ["Si", 0.3793, 0.1306, 0.0383], ["Si", 0.123, 0.8786, 0.0454], ["Si", 0.38, 0.6294, 0.0451], ["Si", 0.6284, 0.3793, 0.0416], ["Si", 0.8753, 0.1285, 0.039], ["Si", 0.6208, 0.8784, 0.0424], ["Si", 0.8805, 0.6337, 0.0426], ["Si", 0.0228, 0.2298, 0.9939], ["Si", 0.2263, 0.0167, 0.0018], ["Si", 0.0284, 0.7371, 0.9996], ["Si", 0.2399, 0.5292, 0.0016], ["Si", 0.528, 0.2408, 0.9951], ["Si", 0.723, 0.0214, 0.9994], ["Si", 0.5214, 0.7288, 0.9996], ["Si", 0.738, 0.5273, 0.0019], ["O", 0.6523, 0.7045, 0.8516], ["O", 0.8007, 0.0764, 0.7666], ["O", 0.5039, 0.6547, 0.6866], ["O", 0.099, 0.8671, 0.6056], ["Ge", 0.1704, 0.2337, 0.7339], ["O", 0.2224, 0.9749, 0.4723], ["Ti", 0.0529, 0.725, 0.5812], ["O", 0.8153, 0.4511, 0.9679], ["O", 0.0485, 0.5091, 0.9175], ["O", 0.1371, 0.636, 0.9905], ["Ge", 0.669, 0.4135, 0.7582], ["O", 0.3432, 0.4449, 0.6067], ["O", 0.6937, 0.5237, 0.7198], ["O", 0.3763, 0.3739, 0.432], ["Ge", 0.2307, 0.4672, 0.7889], ["Ti", 0.427, 0.9873, 0.847], ["Ge", 0.8857, 0.293, 0.7078], ["O", 0.2669, 0.5825, 0.7525], ["Ge", 0.4971, 0.5515, 0.5164], ["O", 0.9643, 0.7481, 0.5353], ["O", 0.7697, 0.9382, 0.9615], ["O", 0.6267, 0.1299, 0.9853], ["Ge", 0.4022, 0.7418, 0.6564], ["O", 0.7606, 0.2238, 0.6822], ["O", 0.1345, 0.3485, 0.7701], ["Ge", 0.7203, 0.9847, 0.5991], ["O", 0.3685, 0.3862, 0.7972], ["Ge", 0.8963, 0.9104, 0.9282], ["O", 0.8495, 0.8444, 0.8821], ["O", 0.7944, 0.3972, 0.5948], ["O", 0.1577, 0.594, 0.4327], ["O", 0.2211, 0.2133, 0.6158], ["Ge", 0.8239, 0.2017, 0.8002], ["O", 0.2781, 0.2986, 0.6999], ["O", 0.5059, 0.578, 0.9197], ["O", 0.2402, 0.698, 0.9073], ["O", 0.1875, 0.6317, 0.569], ["O", 0.7532, 0.8225, 0.7771], ["O", 0.0178, 0.2062, 0.7132], ["O", 0.8217, 0.3311, 0.7608], ["O", 0.6119, 0.9167, 0.5663], ["Ge", 0.2552, 0.4889, 0.5636], ["Ti", 0.2661, 0.3467, 0.6458], ["O", 0.8965, 0.2544, 0.5264], ["O", 0.5181, 0.3689, 0.8762], ["Ge", 0.6544, 0.1176, 0.8631], ["O", 0.3178, 0.755, 0.4628], ["O", 0.2151, 0.2313, 0.4654], ["O", 0.9686, 0.6337, 0.62], ["O", 0.3326, 0.1218, 0.8325], ["Ge", 0.8763, 0.3702, 0.49], ["O", 0.2924, 0.4273, 0.8912], ["Ge", 0.6853, 0.9651, 0.7761], ["O", 0.2561, 0.9333, 0.9628], ["O", 0.8963, 0.669, 0.8216], ["O", 0.69, 0.5948, 0.6302], ["O", 0.9913, 0.0321, 0.9205], ["Ge", 0.1419, 0.1046, 0.4872], ["Ti", 0.324, 0.832, 0.9223], ["O", 0.72, 0.1444, 0.5866], ["O", 0.0059, 0.0779, 0.46], ["O", 0.1244, 0.9863, 0.8141], ["O", 0.1191, 0.1892, 0.8815], ["O", 0.6346, 0.6318, 0.9897], ["Ge", 0.8063, 0.6976, 0.865], ["Ge", 0.7135, 0.5313, 0.5798], ["Ge", 0.3511, 0.8931, 0.4878], ["Ge", 0.1945, 0.6922, 0.7219], ["O", 0.6271, 0.1257, 0.433], ["O", 0.1549, 0.5359, 0.8304], ["O", 0.7374, 0.7302, 0.473], ["Ge", 0.9928, 0.9619, 0.6342], ["O", 0.6686, 0.9544, 0.6495], ["O", 0.6118, 0.994, 0.824], ["O", 0.1374, 0.3791, 0.5531], ["O", 0.9487, 0.1841, 0.8302], ["O", 0.3249, 0.4767, 0.9662], ["Ge", 0.1146, 0.2346, 0.5761], ["O", 0.2778, 0.9586, 0.8826], ["O", 0.5503, 0.3974, 0.6602], ["O", 0.9734, 0.2686, 0.9497], ["O", 0.4263, 0.5945, 0.8386], ["O", 0.5423, 0.5226, 0.4649], ["O", 0.5093, 0.711, 0.5211], ["Ge", 0.2358, 0.9572, 0.7749], ["Ge", 0.6024, 0.2663, 0.6863], ["Ge", 0.9138, 0.7755, 0.7791], ["O", 0.4539, 0.8229, 0.8812], ["O", 0.7679, 0.3089, 0.4566], ["O", 0.376, 0.9128, 0.7965], ["Ge", 0.481, 0.443, 0.8304], ["O", 0.0026, 0.4097, 0.4585], ["Ti", 0.9469, 0.188, 0.8923], ["O", 0.8705, 0.3437, 0.8851], ["O", 0.8208, 0.4988, 0.515], ["O", 0.4484, 0.7881, 0.962], ["O", 0.5774, 0.2947, 0.7392], ["Ge", 0.4906, 0.8139, 0.5622], ["O", 0.8697, 0.9326, 0.5961], ["O", 0.13, 0.4379, 0.6489], ["O", 0.5171, 0.0861, 0.8863], ["O", 0.1333, 0.129, 0.9914], ["O", 0.489, 0.3101, 0.9535], ["O", 0.6828, 0.2318, 0.8246], ["O", 0.8748, 0.8871, 0.4335], ["O", 0.3474, 0.4948, 0.5192], ["O", 0.4113, 0.8963, 0.6695], ["Ti", 0.0103, 0.5423, 0.6643], ["O", 0.2577, 0.6895, 0.6711], ["Ge", 0.8362, 0.2518, 0.5777], ["O", 0.4786, 0.9619, 0.4645], ["Ge", 0.5142, 0.6734, 0.8755], ["O", 0.5808, 0.9783, 0.7357], ["O", 0.3662, 0.8986, 0.5411], ["O", 0.4413, 0.7261, 0.6042], ["Ge", 0.8942, 0.4614, 0.9193], ["O", 0.8992, 0.4334, 0.6841], ["O", 0.6225, 0.4724, 0.804], ["O", 0.1851, 0.8404, 0.7412], ["O", 0.7874, 0.1032, 0.8909], ["O", 0.2348, 0.0907, 0.7436], ["Ge", 0.1913, 0.0758, 0.8548], ["Ge", 0.4303, 0.4303, 0.9211], ["O", 0.9744, 0.2111, 0.6029], ["Ti", 0.541, 0.9916, 0.6824], ["O", 0.5083, 0.151, 0.6686], ["Ge", 0.611, 0.5435, 0.673], ["O", 0.131, 0.1155, 0.5401], ["O", 0.0481, 0.638, 0.7088], ["O", 0.5815, 0.4738, 0.5541], ["O", 0.9529, 0.6462, 0.4663], ["Ge", 0.8446, 0.666, 0.5102], ["O", 0.7492, 0.6712, 0.5566], ["Ti", 0.182, 0.5467, 0.8864], ["O", 0.9752, 0.795, 0.9577], ["O", 0.8134, 0.595, 0.9054]]}, "structure_after_r2scan": {"lattice_angstrom": [[10.88, 0.0, 0.0], [0.0, 10.88, 0.0], [0.0, 0.0, 32.285]], "sites_fractional": [["Si", 0.9743, 0.9877, 0.4204], ["Si", 0.2684, 0.2752, 0.4219], ["Si", 0.0063, 0.5527, 0.4371], ["Si", 0.2358, 0.7125, 0.4204], ["Si", 0.5232, 0.0157, 0.4207], ["Si", 0.7198, 0.2271, 0.4173], ["Si", 0.481, 0.4747, 0.4208], ["Si", 0.7787, 0.7707, 0.4268], ["Si", 0.1343, 0.3671, 0.3746], ["Si", 0.3715, 0.1231, 0.3803], ["Si", 0.1246, 0.8705, 0.384], ["Si", 0.3818, 0.6214, 0.3781], ["Si", 0.6196, 0.3724, 0.3773], ["Si", 0.8699, 0.1243, 0.3777], ["Si", 0.6302, 0.8691, 0.381], ["Si", 0.8777, 0.6212, 0.3809], ["Si", 0.9966, 0.2487, 0.3369], ["Si", 0.2464, 0.9956, 0.339], ["Si", 0.0005, 0.7498, 0.3385], ["Si", 0.2526, 0.5023, 0.336], ["Si", 0.495, 0.2471, 0.3363], ["Si", 0.7479, 0.9964, 0.3365], ["Si", 0.5031, 0.7506, 0.3374], ["Si", 0.7502, 0.4994, 0.338], ["Si", 0.125, 0.125, 0.2949], ["Si", 0.375, 0.375, 0.2949], ["Si", 0.125, 0.625, 0.2949], ["Si", 0.375, 0.875, 0.2949], ["Si", 0.625, 0.125, 0.2949], ["Si", 0.875, 0.375, 0.2949], ["Si", 0.625, 0.625, 0.2949], ["Si", 0.875, 0.875, 0.2949], ["Si", 0.0, 0.0, 0.2527], ["Si", 0.25, 0.25, 0.2527], ["Si", 0.0, 0.5, 0.2527], ["Si", 0.25, 0.75, 0.2527], ["Si", 0.5, 0.0, 0.2527], ["Si", 0.75, 0.25, 0.2527], ["Si", 0.5, 0.5, 0.2527], ["Si", 0.75, 0.75, 0.2527], ["Si", 0.125, 0.375, 0.2106], ["Si", 0.375, 0.125, 0.2106], ["Si", 0.125, 0.875, 0.2106], ["Si", 0.375, 0.625, 0.2106], ["Si", 0.625, 0.375, 0.2106], ["Si", 0.875, 0.125, 0.2106], ["Si", 0.625, 0.875, 0.2106], ["Si", 0.875, 0.625, 0.2106], ["Si", 0.0, 0.25, 0.1685], ["Si", 0.25, 0.0, 0.1685], ["Si", 0.0, 0.75, 0.1685], ["Si", 0.25, 0.5, 0.1685], ["Si", 0.5, 0.25, 0.1685], ["Si", 0.75, 0.0, 0.1685], ["Si", 0.5, 0.75, 0.1685], ["Si", 0.75, 0.5, 0.1685], ["Si", 0.125, 0.125, 0.1264], ["Si", 0.375, 0.375, 0.1264], ["Si", 0.125, 0.625, 0.1264], ["Si", 0.375, 0.875, 0.1264], ["Si", 0.625, 0.125, 0.1264], ["Si", 0.875, 0.375, 0.1264], ["Si", 0.625, 0.625, 0.1264], ["Si", 0.875, 0.875, 0.1264], ["Si", 0.9943, 0.0028, 0.0842], ["Si", 0.2514, 0.2516, 0.0819], ["Si", 0.9994, 0.4992, 0.0834], ["Si", 0.2507, 0.7526, 0.0856], ["Si", 0.4956, 0.0023, 0.0833], ["Si", 0.7517, 0.2517, 0.0833], ["Si", 0.4995, 0.4974, 0.0852], ["Si", 0.7503, 0.7547, 0.084], ["Si", 0.1236, 0.3769, 0.0399], ["Si", 0.3791, 0.1292, 0.0382], ["Si", 0.1233, 0.8765, 0.0457], ["Si", 0.3796, 0.6297, 0.046], ["Si", 0.6245, 0.3773, 0.0426], ["Si", 0.8758, 0.1292, 0.0398], ["Si", 0.6206, 0.8768, 0.0426], ["Si", 0.8799, 0.6332, 0.0431], ["Si", 0.0247, 0.2279, 0.9948], ["Si", 0.2268, 0.0134, 0.0019], ["Si", 0.0293, 0.734, 0.0001], ["Si", 0.2405, 0.5268, 0.0026], ["Si", 0.5266, 0.24, 0.9951], ["Si", 0.7233, 0.0225, 0.0007], ["Si", 0.5211, 0.7257, 0.9999], ["Si", 0.7356, 0.5239, 0.0039], ["O", 0.6568, 0.6945, 0.8524], ["O", 0.8171, 0.072, 0.7691], ["O", 0.4527, 0.577, 0.6774], ["O", 0.0954, 0.8644, 0.6073], ["Ge", 0.1733, 0.2395, 0.7329], ["O", 0.2273, 0.9795, 0.4706], ["Ti", 0.0467, 0.7227, 0.5831], ["O", 0.8148, 0.4378, 0.9729], ["O", 0.039, 0.5084, 0.9179], ["O", 0.1373, 0.6322, 0.9911], ["Ge", 0.6612, 0.399, 0.7571], ["O", 0.3369, 0.449, 0.6057], ["O", 0.6709, 0.5056, 0.7168], ["O", 0.3757, 0.3731, 0.4324], ["Ge", 0.2278, 0.476, 0.7868], ["Ti", 0.4282, 0.981, 0.8466], ["Ge", 0.8861, 0.2866, 0.708], ["O", 0.2617, 0.5952, 0.7516], ["Ge", 0.4916, 0.5487, 0.515], ["O", 0.9538, 0.7476, 0.5386], ["O", 0.7722, 0.9398, 0.9631], ["O", 0.6275, 0.1305, 0.9861], ["Ge", 0.3942, 0.7118, 0.6555], ["O", 0.7671, 0.204, 0.6839], ["O", 0.1312, 0.3612, 0.7657], ["Ge", 0.7222, 0.979, 0.5958], ["O", 0.3632, 0.3905, 0.7944], ["Ge", 0.8977, 0.9104, 0.9297], ["O", 0.8456, 0.8366, 0.8857], ["O", 0.7909, 0.3921, 0.5929], ["O", 0.1491, 0.59, 0.4276], ["O", 0.2153, 0.219, 0.6159], ["Ge", 0.8283, 0.2011, 0.8014], ["O", 0.2842, 0.298, 0.6987], ["O", 0.5029, 0.5736, 0.9189], ["O", 0.2344, 0.6964, 0.9076], ["O", 0.1802, 0.6309, 0.5685], ["O", 0.8141, 0.8151, 0.7911], ["O", 0.0227, 0.2063, 0.712], ["O", 0.8195, 0.3262, 0.7606], ["O", 0.6081, 0.9137, 0.5645], ["Ge", 0.2492, 0.4894, 0.5622], ["Ti", 0.2617, 0.3524, 0.6458], ["O", 0.899, 0.2531, 0.5251], ["O", 0.5031, 0.3632, 0.8751], ["Ge", 0.6629, 0.1009, 0.8619], ["O", 0.3028, 0.7484, 0.464], ["O", 0.2095, 0.2335, 0.4656], ["O", 0.9598, 0.6313, 0.6214], ["O", 0.336, 0.1193, 0.8346], ["Ge", 0.8736, 0.368, 0.4884], ["O", 0.2814, 0.4318, 0.8941], ["Ge", 0.726, 0.9424, 0.7813], ["O", 0.2553, 0.9308, 0.9623], ["O", 0.9177, 0.6404, 0.8371], ["O", 0.6681, 0.5756, 0.6294], ["O", 0.9966, 0.029, 0.9212], ["Ge", 0.1413, 0.1032, 0.4872], ["Ti", 0.3233, 0.8273, 0.9223], ["O", 0.7163, 0.1401, 0.5849], ["O", 0.0045, 0.0736, 0.4609], ["O", 0.1258, 0.9873, 0.8151], ["O", 0.1224, 0.1875, 0.8836], ["O", 0.6324, 0.6268, 0.9902], ["Ge", 0.8052, 0.6861, 0.872], ["Ge", 0.7038, 0.5222, 0.5786], ["Ge", 0.3477, 0.8869, 0.487], ["Ge", 0.1841, 0.7022, 0.721], ["O", 0.6228, 0.1215, 0.4332], ["O", 0.1537, 0.5396, 0.8293], ["O", 0.7367, 0.7262, 0.4725], ["Ge", 0.9875, 0.9638, 0.6325], ["O", 0.6855, 0.9334, 0.6462], ["O", 0.6283, 0.9776, 0.8237], ["O", 0.1314, 0.3796, 0.5521], ["O", 0.9555, 0.195, 0.8312], ["O", 0.3313, 0.4751, 0.9687], ["Ge", 0.111, 0.2354, 0.5754], ["O", 0.2792, 0.9534, 0.882], ["O", 0.5544, 0.3486, 0.6563], ["O", 0.9779, 0.2685, 0.9503], ["O", 0.4277, 0.5934, 0.8368], ["O", 0.5403, 0.5233, 0.4637], ["O", 0.5043, 0.7081, 0.5202], ["Ge", 0.2352, 0.962, 0.7748], ["Ge", 0.6058, 0.2304, 0.6889], ["Ge", 0.9636, 0.7446, 0.7965], ["O", 0.4523, 0.8166, 0.8804], ["O", 0.7602, 0.3033, 0.4578], ["O", 0.3774, 0.9152, 0.7946], ["Ge", 0.4758, 0.4398, 0.8292], ["O", 0.9935, 0.4102, 0.4541], ["Ti", 0.9489, 0.1861, 0.8929], ["O", 0.86, 0.3364, 0.8883], ["O", 0.8179, 0.4961, 0.5132], ["O", 0.4482, 0.7829, 0.9618], ["O", 0.5768, 0.2727, 0.7404], ["Ge", 0.4866, 0.8101, 0.5616], ["O", 0.8747, 0.9384, 0.5905], ["O", 0.1248, 0.4419, 0.6516], ["O", 0.5242, 0.0736, 0.8848], ["O", 0.1333, 0.1256, 0.9922], ["O", 0.488, 0.3058, 0.9527], ["O", 0.6851, 0.2219, 0.8254], ["O", 0.8738, 0.8848, 0.4337], ["O", 0.3406, 0.4949, 0.5176], ["O", 0.4486, 0.8419, 0.6801], ["Ti", 0.0006, 0.5428, 0.6663], ["O", 0.2396, 0.7018, 0.6692], ["Ge", 0.8331, 0.2471, 0.5758], ["O", 0.4776, 0.9482, 0.4627], ["Ge", 0.515, 0.6679, 0.8748], ["O", 0.6403, 0.9165, 0.737], ["O", 0.3634, 0.896, 0.5402], ["O", 0.4326, 0.7235, 0.6031], ["Ge", 0.8876, 0.4521, 0.9232], ["O", 0.8905, 0.429, 0.6847], ["O", 0.6192, 0.4604, 0.8032], ["O", 0.1799, 0.8529, 0.739], ["O", 0.7958, 0.0914, 0.8901], ["O", 0.2375, 0.0998, 0.7462], ["Ge", 0.1936, 0.0745, 0.8562], ["Ge", 0.425, 0.4276, 0.9212], ["O", 0.9709, 0.21, 0.6017], ["Ti", 0.5747, 0.9451, 0.6873], ["O", 0.5205, 0.1014, 0.6793], ["Ge", 0.5916, 0.502, 0.6689], ["O", 0.1336, 0.1147, 0.5402], ["O", 0.0371, 0.6434, 0.71], ["O", 0.5748, 0.465, 0.5514], ["O", 0.9604, 0.6486, 0.4705], ["Ge", 0.8409, 0.663, 0.5111], ["O", 0.7409, 0.6636, 0.5567], ["Ti", 0.1704, 0.5479, 0.8861], ["O", 0.9775, 0.7937, 0.9584], ["O", 0.799, 0.5863, 0.9136]]}, "definitions": "The barrier for holes is the channel's valence edge less the insulator's, and that for electrons is the insulator's conduction edge less the channel's. By our own rule, the glass's valence edge passes over one filled level for every 20 anions, which in oxides usually puts it 0.2 to 0.7 eV under the highest, and with nitrogen can put it further. Its conduction edge passes over up to as many empty levels that are spread over fewer than ten atoms.", "run_times": ["r²SCAN and HSE06 on the channel's crystal in our DFT code (8 atoms): 26 s on 16 vCPUs (Intel Xeon).", "melt, quench and vibrations of the glass with PET-MAD, 6 runs (105 atoms): 831 to 1,770 s each on 4 vCPUs (Intel Xeon).", "r²SCAN relaxation of the glass in our DFT code, 6 runs (105 atoms): 227 to 705 s each on 16 vCPUs (Intel Xeon).", "levels of the glass in our DFT code, once with HSE06 and twice with dielectric-dependent PBE0, 6 runs (105 atoms): 500 to 830 s each on 16 vCPUs (AMD EPYC, Intel Xeon).", "melt and quench of the insulator on the channel with PET-MAD, 10 runs (224 atoms): 664 to 1,616 s each on 16 vCPUs (AMD EPYC, Intel Xeon).", "r²SCAN relaxation of the stack in our DFT code, 10 runs (224 atoms): 212 to 462 s each on 16 vCPUs (Intel Xeon)."]}